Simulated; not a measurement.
{"material": "monolayer GeS on VTe₂", "family": "contacts to monolayer semiconductors", "design": {"channel": "GeS", "contact": "VTe2", "face": null}, "system": "monolayer GeS on VTe₂", "channel": "GeS", "contact": "VTe₂", "contact_structure": "1T", "contact_face": "(0001)", "method": "One unstrained sheet on a slab of the contact, relaxed in r²SCAN+rVV10 by our DFT code, with 0.1 eV of Gaussian smearing, from a structure that the learned potential PET-MAD had chosen and relaxed. The free sheet's HSE06 band edges, with spin–orbit shifts from r²SCAN in VASP, are placed by the electrostatic potential at the sheet's innermost atoms. The values are the cells' weighted mean.", "check_against_measurements": {"summary": "Against published spectra of 18 monolayers on clean conductors (such as those of Bruix et al.), hole barriers were 0.20 eV off (root mean square, and 0.64 at worst), and the change from one channel to another 0.13 eV off, while three monolayer transistors' electron barriers (Xing et al. and Liu et al.) were 0.16 to 0.63 eV under the calculated ones. The change from one contact to another is much less sure: in those spectra it was 0.23 eV off, no better than predicting no change (0.20), and in devices, mostly of thicker flakes that were calculated as one sheet, it was 0.34 eV off against 0.42, a gain that rests on one laboratory's series, with only 5 of 14 large calculated changes measured at half their size or more. One more measured contact gave no result, as its relaxation didn't settle. A later comparison, with one spectrum each of MoSSe, WSSe, PtTe₂, phosphorene, arsenene and PbI₂ (such as that of Sakano et al.), was worse: their hole barriers were 0.38 eV off (0.73 for phosphorene), and a change of channel 0.41 eV, against 0.73 for predicting none. Beyond those, only the dichalcogenides of Mo and W, PtSe₂, InSe and GaSe were compared. The other properties, the metallic compounds and most of the other contacts weren't.", "properties": {"electron barrier": {"bar": "missed, with an error of 0.23 eV in a change of contact in spectra, against 0.20 for predicting no change, though it met the bar in devices and, over all the spectra, for a change of channel", "least_change_taken_as_resolved": "0.45 eV"}, "hole barrier": {"bar": "missed, with an error of 0.23 eV in a change of contact in spectra, against 0.20 for predicting no change, though it met the bar in devices and, over all the spectra, for a change of channel", "least_change_taken_as_resolved": "0.45 eV"}}, "failed": {"a barrier's change between two contacts, against spectra": "an error in a change of 0.23 eV, against a bar of 0.40 and 0.20 for predicting no change, though it beat that against devices"}}, "limits": "This is an ideal, clean and static contact to an undoped sheet, unlike a metal that is evaporated straight onto one. The free sheet's edges are moved rigidly, which leaves out the contact's screening of the gap and the mixing of their states. Barriers read from transistors can be far lower. Only pure Fe, Co and Ni have spin, and no charge density wave is looked for, though a contact's free top layer can relax into one. The sheet can shift one thin slab's work function by up to about 0.3 eV.", "definitions": "The electron barrier is the sheet's conduction edge less the Fermi level, and the hole barrier the Fermi level less its valence edge. The spacing is between the two facing planes of atoms. The work of separation parts the two without letting either relax.", "free_sheet": {"structure": "puckered", "lattice_A": [3.532, 4.607], "ionisation_energy_eV": 5.555, "electron_affinity_eV": 3.155}, "values": {"electron_barrier_eV": 1.653, "hole_barrier_eV": 0.747, "work_function_of_slab_underside_eV": 4.805, "vacuum_level_change_on_adding_sheet_eV": 0.045, "rigid_work_of_separation_J_per_m2": 0.318, "spacing_between_outer_planes_A": 3.373}, "cells": [{"contact_thickness": "2 layers", "contact_strains": [0.0365, -0.0321], "area_A2": 179.0, "weight": 1, "values": {"electron_barrier_eV": 1.653, "hole_barrier_eV": 0.747, "work_function_of_slab_underside_eV": 4.805, "vacuum_level_change_on_adding_sheet_eV": 0.045, "rigid_work_of_separation_J_per_m2": 0.318, "spacing_between_outer_planes_A": 3.373}, "largest_force_eV_per_A": 0.035, "structure_from_learned_potential": {"cell_A": [[-10.597, 9.213, 0.0], [-3.532, -13.82, 0.0], [0.0, 0.0, 30.467]], "symbols": ["Ge", "Ge", "S", "S", "Ge", "Ge", "S", "S", "Ge", "Ge", "S", "S", "Ge", "Ge", "S", "S", "Ge", "Ge", "S", "S", "Ge", "Ge", "S", "S", "Ge", "Ge", "S", "S", "Ge", "Ge", "S", "S", "Ge", "Ge", "S", "S", "Ge", "Ge", "S", "S", "Ge", "Ge", "S", "S", "Te", "Te", "Te", "Te", "Te", "Te", "Te", "Te", "Te", "Te", "Te", "Te", "Te", "Te", "Te", "Te", "V", "V", "V", "V", "V", "V", "V", "V", "V", "V", "V", "V", "V", "V", "V", "V", "Te", "Te", "Te", "Te", "Te", "Te", "Te", "Te", "Te", "Te", "Te", "Te", "Te", "Te", "Te", "Te", "Te", "Te", "Te", "Te", "Te", "Te", "Te", "Te", "Te", "Te", "Te", "Te", "Te", "Te", "Te", "Te", "V", "V", "V", "V", "V", "V", "V", "V", "V", "V", "V", "V", "V", "V", "V", "V", "Te", "Te", "Te", "Te", "Te", "Te", "Te", "Te", "Te", "Te", "Te", "Te", "Te", "Te", "Te", "Te"], "positions_A": [[-11.363, -6.081, 20.774], [-9.621, -3.787, 23.439], [-11.379, -5.406, 23.1], [-9.58, -3.155, 21.109], [-11.338, -1.551, 20.697], [-9.62, 0.819, 23.358], [-11.362, -0.803, 22.993], [-9.583, 1.519, 21.041], [-11.372, 3.114, 20.728], [-9.612, 5.43, 23.358], [-11.365, 3.805, 23.042], [-9.589, 6.093, 21.037], [-7.836, -10.757, 20.787], [-6.058, -8.426, 23.417], [-7.836, -10.017, 23.083], [-6.085, -7.722, 21.12], [-7.815, -6.058, 20.861], [-6.049, -3.799, 23.453], [-7.834, -5.397, 23.182], [-6.074, -3.127, 21.135], [-7.828, -1.518, 20.801], [-6.072, 0.793, 23.467], [-7.849, -0.801, 23.111], [-6.06, 1.453, 21.156], [-7.785, 3.1, 20.777], [-6.065, 5.429, 23.396], [-7.832, 3.825, 23.074], [-6.057, 6.143, 21.084], [-4.325, -10.744, 20.737], [-2.529, -8.418, 23.347], [-4.295, -10.03, 23.039], [-2.542, -7.728, 21.042], [-4.32, -6.12, 20.774], [-2.529, -3.803, 23.382], [-4.293, -5.418, 23.082], [-2.558, -3.122, 21.066], [-4.322, -1.493, 20.83], [-2.512, 0.785, 23.418], [-4.295, -0.817, 23.147], [-2.546, 1.45, 21.105], [-0.78, -1.531, 20.716], [0.982, 0.811, 23.36], [-0.759, -0.82, 23.028], [0.998, 1.48, 21.033], [-7.951, 7.027, 17.305], [-8.843, 3.575, 17.302], [-5.301, 4.727, 17.308], [-9.716, 0.121, 17.307], [-6.187, 1.28, 17.3], [-2.652, 2.432, 17.306], [-10.611, -3.328, 17.309], [-7.071, -2.185, 17.307], [-3.53, -1.024, 17.3], [-0.004, 0.133, 17.304], [-7.952, -5.638, 17.298], [-4.418, -4.475, 17.306], [-0.888, -3.326, 17.31], [-5.293, -7.933, 17.304], [-1.766, -6.784, 17.299], [-2.651, -10.24, 17.309], [-7.357, 5.087, 15.608], [-8.249, 1.635, 15.604], [-4.711, 2.796, 15.601], [-9.132, -1.814, 15.607], [-5.593, -0.661, 15.611], [-2.061, 0.494, 15.602], [-10.012, -5.265, 15.613], [-6.473, -4.119, 15.606], [-2.946, -2.966, 15.603], [-10.016, 7.405, 15.609], [-7.359, -7.58, 15.608], [-3.829, -6.414, 15.604], [-10.894, 3.951, 15.603], [-4.707, -9.874, 15.605], [-11.774, 0.484, 15.605], [-12.666, -2.964, 15.602], [-9.422, -7.204, 13.911], [-6.774, 3.159, 13.902], [-6.77, -9.508, 13.902], [-7.656, -0.299, 13.905], [-4.124, 0.856, 13.904], [-4.124, -11.809, 13.901], [-8.54, -3.751, 13.909], [-5.008, -2.596, 13.906], [-1.473, -1.445, 13.904], [-12.07, -4.903, 13.907], [-5.889, -6.054, 13.905], [-2.355, -4.899, 13.901], [-9.419, 5.467, 13.908], [-3.237, -8.354, 13.905], [-10.306, 2.01, 13.904], [-11.188, -1.448, 13.902], [-7.948, 6.91, 10.411], [-8.831, 3.455, 10.411], [-5.299, 4.607, 10.411], [-9.714, 0.0, 10.411], [-6.182, 1.152, 10.411], [-2.649, 2.303, 10.411], [-10.598, -3.455, 10.411], [-7.065, -2.303, 10.411], [-3.532, -1.152, 10.411], [0.0, 0.0, 10.411], [-7.948, -5.758, 10.411], [-4.416, -4.607, 10.411], [-0.883, -3.455, 10.411], [-5.299, -8.062, 10.411], [-1.766, -6.91, 10.411], [-2.649, -10.365, 10.411], [-7.359, 4.991, 8.71], [-8.242, 1.536, 8.71], [-4.71, 2.687, 8.71], [-9.126, -1.92, 8.71], [-5.593, -0.768, 8.71], [-2.061, 0.384, 8.71], [-10.009, -5.374, 8.71], [-6.476, -4.223, 8.71], [-2.944, -3.071, 8.71], [-10.009, 7.294, 8.71], [-7.359, -7.678, 8.71], [-3.827, -6.526, 8.71], [-10.892, 3.839, 8.71], [-4.71, -9.981, 8.71], [-11.775, 0.384, 8.71], [-12.658, -3.071, 8.71], [-9.42, -7.294, 7.0], [-6.771, 3.071, 7.0], [-6.771, -9.597, 7.0], [-7.654, -0.384, 7.0], [-4.121, 0.768, 7.0], [-4.121, -11.901, 7.0], [-8.537, -3.839, 7.0], [-5.004, -2.687, 7.0], [-1.472, -1.536, 7.0], [-12.069, -4.991, 7.0], [-5.888, -6.142, 7.0], [-2.355, -4.991, 7.0], [-9.42, 5.374, 7.0], [-3.238, -8.446, 7.0], [-10.303, 1.92, 7.0], [-11.186, -1.536, 7.0]]}, "structure_after_dft": {"cell_A": [[-10.597, 9.213, 0.0], [-3.532, -13.82, 0.0], [0.0, 0.0, 30.467]], "symbols": ["Ge", "Ge", "S", "S", "Ge", "Ge", "S", "S", "Ge", "Ge", "S", "S", "Ge", "Ge", "S", "S", "Ge", "Ge", "S", "S", "Ge", "Ge", "S", "S", "Ge", "Ge", "S", "S", "Ge", "Ge", "S", "S", "Ge", "Ge", "S", "S", "Ge", "Ge", "S", "S", "Ge", "Ge", "S", "S", "Te", "Te", "Te", "Te", "Te", "Te", "Te", "Te", "Te", "Te", "Te", "Te", "Te", "Te", "Te", "Te", "V", "V", "V", "V", "V", "V", "V", "V", "V", "V", "V", "V", "V", "V", "V", "V", "Te", "Te", "Te", "Te", "Te", "Te", "Te", "Te", "Te", "Te", "Te", "Te", "Te", "Te", "Te", "Te", "Te", "Te", "Te", "Te", "Te", "Te", "Te", "Te", "Te", "Te", "Te", "Te", "Te", "Te", "Te", "Te", "V", "V", "V", "V", "V", "V", "V", "V", "V", "V", "V", "V", "V", "V", "V", "V", "Te", "Te", "Te", "Te", "Te", "Te", "Te", "Te", "Te", "Te", "Te", "Te", "Te", "Te", "Te", "Te"], "positions_A": [[-11.373, -6.067, 20.627], [-9.625, -3.794, 23.302], [-11.384, -5.402, 22.973], [-9.587, -3.109, 20.982], [-11.348, -1.491, 20.653], [-9.608, 0.83, 23.284], [-11.363, -0.783, 22.967], [-9.58, 1.524, 20.963], [-11.358, 3.134, 20.664], [-9.612, 5.466, 23.21], [-11.37, 3.829, 22.972], [-9.598, 6.098, 20.871], [-7.845, -10.744, 20.721], [-6.069, -8.409, 23.318], [-7.85, -9.998, 23.014], [-6.099, -7.734, 21.013], [-7.827, -6.068, 20.717], [-6.077, -3.803, 23.288], [-7.855, -5.406, 23.049], [-6.1, -3.115, 20.974], [-7.844, -1.469, 20.719], [-6.067, 0.783, 23.386], [-7.849, -0.798, 23.051], [-6.057, 1.46, 21.078], [-7.78, 3.104, 20.705], [-6.074, 5.462, 23.248], [-7.84, 3.849, 22.995], [-6.075, 6.133, 20.92], [-4.341, -10.711, 20.676], [-2.538, -8.395, 23.249], [-4.301, -10.016, 22.986], [-2.532, -7.731, 20.931], [-4.328, -6.141, 20.658], [-2.552, -3.788, 23.238], [-4.309, -5.408, 22.959], [-2.579, -3.118, 20.916], [-4.352, -1.479, 20.747], [-2.518, 0.774, 23.297], [-4.301, -0.833, 23.075], [-2.55, 1.455, 20.99], [-0.799, -1.526, 20.599], [0.982, 0.806, 23.237], [-0.761, -0.821, 22.923], [0.994, 1.52, 20.92], [-8.023, 7.071, 17.145], [-8.874, 3.646, 17.263], [-5.256, 4.754, 17.394], [-9.759, 0.251, 17.36], [-6.201, 1.364, 17.339], [-2.642, 2.523, 17.36], [-10.687, -3.171, 17.391], [-7.077, -2.074, 17.253], [-3.511, -0.874, 17.34], [-0.043, 0.321, 17.372], [-8.006, -5.573, 17.084], [-4.299, -4.39, 17.278], [-0.869, -3.209, 17.243], [-5.265, -7.916, 17.404], [-1.792, -6.733, 17.322], [-2.671, -10.129, 17.382], [-7.166, 4.926, 15.605], [-8.271, 1.64, 15.586], [-4.64, 2.765, 15.597], [-9.258, -1.645, 15.621], [-5.536, -0.496, 15.61], [-2.069, 0.694, 15.568], [-10.26, -4.972, 15.605], [-6.272, -4.013, 15.662], [-2.899, -2.668, 15.571], [-10.196, 7.757, 15.573], [-7.201, -7.765, 15.638], [-3.853, -6.568, 15.608], [-11.027, 3.907, 15.539], [-4.665, -9.894, 15.593], [-11.842, 0.495, 15.585], [-12.733, -2.754, 15.581], [-9.386, -7.114, 14.091], [-6.746, 3.127, 13.851], [-6.747, -9.528, 13.845], [-7.663, -0.295, 13.917], [-4.117, 0.91, 13.828], [-4.128, -11.732, 13.812], [-8.533, -3.679, 14.019], [-4.99, -2.508, 13.893], [-1.501, -1.315, 13.798], [-12.145, -4.775, 13.831], [-5.897, -6.042, 13.96], [-2.436, -4.835, 13.958], [-9.393, 5.558, 14.127], [-3.244, -8.34, 13.837], [-10.325, 2.028, 13.883], [-11.211, -1.378, 13.842], [-7.948, 6.91, 10.515], [-8.831, 3.455, 10.515], [-5.299, 4.607, 10.515], [-9.714, 0.0, 10.515], [-6.182, 1.152, 10.515], [-2.649, 2.303, 10.515], [-10.598, -3.455, 10.515], [-7.065, -2.303, 10.515], [-3.532, -1.152, 10.515], [0.0, 0.0, 10.515], [-7.948, -5.758, 10.515], [-4.416, -4.607, 10.515], [-0.883, -3.455, 10.515], [-5.299, -8.062, 10.515], [-1.766, -6.91, 10.515], [-2.649, -10.365, 10.515], [-7.359, 4.991, 8.822], [-8.242, 1.536, 8.822], [-4.71, 2.687, 8.822], [-9.126, -1.92, 8.822], [-5.593, -0.768, 8.822], [-2.061, 0.384, 8.822], [-10.009, -5.374, 8.822], [-6.476, -4.223, 8.822], [-2.944, -3.071, 8.822], [-10.009, 7.294, 8.822], [-7.359, -7.678, 8.822], [-3.827, -6.526, 8.822], [-10.892, 3.839, 8.822], [-4.71, -9.981, 8.822], [-11.775, 0.384, 8.822], [-12.658, -3.071, 8.822], [-9.42, -7.294, 7.105], [-6.771, 3.071, 7.105], [-6.771, -9.597, 7.105], [-7.654, -0.384, 7.105], [-4.121, 0.768, 7.105], [-4.121, -11.901, 7.105], [-8.537, -3.839, 7.105], [-5.004, -2.687, 7.105], [-1.472, -1.536, 7.105], [-12.069, -4.991, 7.105], [-5.888, -6.142, 7.105], [-2.355, -4.991, 7.105], [-9.42, 5.374, 7.105], [-3.238, -8.446, 7.105], [-10.303, 1.92, 7.105], [-11.186, -1.536, 7.105]]}}], "notes_on_the_results": {"notes": ["the contact's top layer has distorted, by up to 0.33 Å, as in a charge density wave that fits this cell or by the sheet's pull, while the slab's bottom was held flat, so the barriers and the step in the vacuum level include any change that this makes in the contact"]}, "run_times": ["starting structure from the learned potential PET-MAD (140 atoms): 52 s on 16 vCPUs (AMD EPYC).", "r²SCAN+rVV10 relaxation in our DFT code (140 atoms): 2,306 s on 60 vCPUs (AMD EPYC).", "r²SCAN+rVV10 single point in our DFT code (140 atoms): 164 s on 60 vCPUs (AMD EPYC).", "r²SCAN+rVV10 single points on the whole and its two parts in our DFT code (140 atoms): 314 s on 60 vCPUs (AMD EPYC)."]}